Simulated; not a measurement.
{"material": "amorphous SiO₂/largely crystalline HfO₂ with an oxide layer of 75% La and 25% B", "family": "dipole layers between amorphous silica and largely crystalline hafnia", "design": {"dopant": "B", "codopant": "La", "share": 75}, "added_cations_1e14_per_cm2": {"B": 1.81, "La": 5.44}, "method": "Learned potentials made this structure. NEP89 quenched the two films, and PET-MAD relaxed them, and then, with every mass set to 25 u, melted the middle of the stack at 5000 K, held it at 3200 K for 4.5 ps, cooled it to 1400 K in 9 ps and then to 100 K, and relaxed it. r²SCAN at 500 eV (PAW, Γ point, dipole correction) then relaxed it for up to 12 steps, towards 0.12 eV/Å. Atoms tagged 0 stayed where the potentials put them, and those tagged 2 moved as one body. The undoped stacks' and crystalline oxides' values were calculated beforehand in the DFT code, with the same PAW files. A threshold shift is the vacuum step of a blank, which is the same stack with a layer of HfO₂, less this stack's.", "check_against_measurements": "This method missed its check: for six elements, differences between mean shifts were 0.32 V off, where 0.25 was allowed and predicting no change gives 0.44. That supports a large change's direction, and not its size. The other quantities are unchecked.", "limits": "There is no silicon channel, gate metal or fixed charge, and the layer was put at the interface by hand. The potentials have no explicit long-range electrostatics. PET-MAD's energies favour large dipoles more than r²SCAN's do, so it probably exaggerates differences between layers. The slab's free faces can set its gap. The melt's height is fixed by an assumed volume for each oxide, which the added thickness mostly repeats.", "note": "This is one small glass. Its step scatters from glass to glass by 0.6 to 1.2 V, depending on the layer, so only the mean of many is a prediction. A state's shares are as the DFT code divides it among the atoms, and another division would give other shares.", "zero_of_the_shifts": "The blank only adds HfO₂ to HfO₂, which should shift nothing, yet its vacuum step lies 0.26 ± 0.05 V from that of the stack with no layer, for an unknown cause. So the zero of these shifts is unsure by about that much, and those from the blank were mostly more negative than the measured ones.", "threshold_shift_of_all_cells_V": {"mean": -0.609, "standard_error": 0.068, "cells": 127, "mean_from_the_stack_with_no_layer": -0.345}, "r2SCAN": {"vacuum_step_hafnia_less_silica_eV": -1.625, "slab_gap_eV": 4.034, "highest_filled_state_shares": {"O": 0.94, "Si": 0.02, "Hf": 0.0, "B": 0.0, "La": 0.03}, "lowest_empty_state_shares": {"O": 0.43, "Si": 0.0, "Hf": 0.38, "B": 0.0, "La": 0.18}, "threshold_shift_V": 0.131, "largest_force_left_eV_per_angstrom": 0.07, "dopants": {"B": {"effective_coordination_number": 2.96, "oxygen_bond_angstrom": 1.371, "share_of_its_oxygens_on_Si": 0.17, "share_of_its_oxygens_on_Hf": 0.83}, "La": {"effective_coordination_number": 5.52, "oxygen_bond_angstrom": 2.415, "share_of_its_oxygens_on_Si": 0.45, "share_of_its_oxygens_on_Hf": 0.61}}, "Si_O_Si_bridges": 42, "oxygens_on_one_Si": 12, "O_O_bonds": 0}, "HSE06_on_that_structure": {"vacuum_step_hafnia_less_silica_eV": -1.77, "slab_gap_eV": 5.091}, "structure_from_the_learned_potentials": {"cell_angstrom": [10.5, 10.5, 29.0], "elements": "O Si Si O O Si Si O O Si O O Si O O O O O Si O O O O O O O O O Si O O Si O O O Si Si O O O Si O O O Si O O Si O O Si Si Si O Si O O O O Si O O Si Si Si O Si Si O O O O Hf Hf O Hf Hf O O O Hf Hf O O O O O O O O O O Hf O O O Hf Hf Hf O O O O O O Hf O Hf O O O O O O O O O Hf Hf Hf O O O Hf O O O Hf O O Hf Hf Hf O O Hf O O Hf O O Hf O Hf B La O O O O O O O O O O La La La O B La O La", "tags": "10001011111010010011000010101010111011110000100001011100011010100010011012111211221212221212222112122111222112121122222121111112121121222211112211111111111111111111", "positions_angstrom": [[0.1, 0.3, 9.668], [2.773, 7.508, 6.082], [5.548, 6.995, 6.886], [3.584, 1.217, 7.827], [2.515, 2.144, 10.295], [3.217, 6.475, 8.592], [9.57, 5.623, 14.7], [5.942, 4.102, 13.424], [3.88, 10.404, 10.094], [4.154, 10.028, 11.682], [9.893, 2.681, 10.363], [2.497, 7.604, 7.681], [2.33, 3.279, 11.433], [8.548, 8.969, 5.924], [0.393, 4.509, 6.66], [4.462, 8.431, 11.579], [6.854, 7.806, 7.398], [10.115, 5.268, 9.023], [3.704, 1.353, 9.449], [2.783, 10.262, 12.482], [9.142, 8.653, 8.494], [6.147, 5.694, 6.124], [2.276, 0.732, 5.694], [8.913, 0.657, 7.461], [2.602, 6.783, 12.771], [10.33, 0.14, 5.316], [1.631, 2.821, 12.881], [8.212, 4.478, 7.368], [1.25, 3.411, 14.414], [4.796, 1.503, 5.544], [9.489, 5.181, 11.498], [2.027, 4.667, 6.614], [3.095, 6.602, 10.207], [1.318, 4.406, 10.829], [5.043, 2.173, 9.811], [0.05, 9.358, 8.914], [6.108, 3.279, 9.383], [4.032, 8.375, 14.947], [9.666, 0.518, 12.092], [5.446, 0.222, 12.322], [6.69, 4.342, 6.825], [7.545, 0.778, 5.2], [4.416, 7.71, 5.929], [2.776, 3.269, 6.204], [9.57, 1.082, 10.602], [5.593, 3.934, 7.967], [2.401, 5.958, 5.646], [9.656, 5.201, 7.476], [9.346, 6.672, 6.865], [7.933, 2.536, 12.694], [8.824, 0.057, 5.929], [5.267, 4.492, 11.987], [10.19, 4.28, 10.396], [0.624, 8.311, 10.004], [1.202, 10.078, 6.022], [2.55, 5.073, 8.102], [4.798, 6.534, 8.246], [7.582, 2.687, 9.105], [6.138, 4.302, 10.649], [6.364, 1.635, 5.957], [0.488, 4.846, 14.339], [6.475, 1.238, 7.54], [7.392, 3.423, 13.874], [3.366, 1.736, 6.311], [7.773, 1.135, 8.523], [0.888, 9.844, 7.612], [3.759, 7.019, 11.655], [8.456, 7.984, 7.19], [6.737, 3.186, 5.712], [4.978, 6.069, 12.205], [8.107, 0.504, 9.985], [1.851, 8.677, 5.428], [4.587, 3.138, 19.724], [4.431, 2.243, 23.374], [5.982, 9.717, 20.104], [7.917, 3.213, 19.691], [0.882, 8.855, 19.625], [2.68, 1.095, 23.798], [4.42, 9.092, 17.559], [1.27, 9.64, 17.831], [2.678, 10.161, 22.27], [6.183, 10.159, 22.269], [2.634, 6.828, 16.743], [4.431, 3.496, 21.792], [2.576, 0.461, 15.806], [6.183, 8.786, 23.739], [9.681, 8.785, 23.75], [7.942, 8.748, 21.787], [9.631, 2.264, 19.091], [2.679, 6.347, 23.799], [9.39, 10.366, 14.759], [4.431, 0.772, 21.983], [9.678, 4.906, 22.275], [7.93, 6.024, 21.979], [6.182, 1.094, 23.797], [2.809, 10.208, 20.014], [6.144, 5.62, 18.072], [4.43, 7.494, 23.371], [2.844, 5.91, 18.57], [0.923, 8.748, 21.787], [7.933, 3.498, 21.79], [9.866, 10.068, 20.146], [10.104, 7.448, 19.193], [6.147, 4.614, 20.065], [0.93, 0.775, 21.982], [2.677, 4.907, 22.277], [4.429, 6.021, 21.984], [0.901, 3.382, 19.573], [9.551, 6.229, 16.246], [6.182, 3.536, 23.745], [5.049, 2.327, 16.2], [7.933, 0.775, 21.979], [6.292, 2.108, 19.571], [4.829, 6.806, 19.068], [0.93, 3.497, 21.795], [2.676, 8.787, 23.739], [6.18, 6.346, 23.798], [7.933, 2.242, 23.372], [6.18, 4.908, 22.274], [9.46, 5.8, 18.286], [4.432, 8.746, 21.787], [6.102, 0.226, 15.657], [2.514, 7.601, 19.62], [5.675, 8.695, 15.918], [7.649, 6.865, 18.441], [1.493, 2.408, 17.85], [9.621, 4.653, 20.096], [7.932, 7.494, 23.37], [5.622, 6.564, 16.336], [9.676, 3.534, 23.748], [3.124, 2.12, 16.647], [2.47, 8.919, 16.333], [0.927, 7.495, 23.371], [2.699, 4.616, 20.156], [9.677, 6.342, 23.799], [9.681, 10.156, 22.272], [9.68, 1.091, 23.8], [0.928, 6.022, 21.983], [4.378, 8.702, 19.545], [7.866, 4.349, 18.006], [0.941, 5.033, 18.296], [9.281, 8.521, 15.437], [2.68, 3.536, 23.75], [0.93, 2.241, 23.377], [3.026, 1.019, 19.554], [10.198, 0.96, 17.069], [8.963, 9.391, 17.218], [7.111, 2.273, 15.058], [0.927, 8.727, 15.132], [8.334, 4.591, 14.507], [3.875, 1.353, 18.525], [7.354, 8.451, 14.874], [0.418, 2.229, 15.097], [2.593, 2.09, 20.259], [9.585, 7.0, 13.846], [2.647, 3.651, 15.247], [0.436, 6.92, 11.732], [0.992, 0.281, 13.606], [8.009, 8.984, 19.314], [3.781, 3.837, 11.884], [6.043, 1.592, 15.687], [3.768, 5.975, 14.863], [4.28, 4.354, 18.052], [7.487, 0.326, 13.26]]}, "structure_after_r2SCAN": {"cell_angstrom": [10.5, 10.5, 29.0], "elements": "O Si Si O O Si Si O O Si O O Si O O O O O Si O O O O O O O O O Si O O Si O O O Si Si O O O Si O O O Si O O Si O O Si Si Si O Si O O O O Si O O Si Si Si O Si Si O O O O Hf Hf O Hf Hf O O O Hf Hf O O O O O O O O O O Hf O O O Hf Hf Hf O O O O O O Hf O Hf O O O O O O O O O Hf Hf Hf O O O Hf O O O Hf O O Hf Hf Hf O O Hf O O Hf O O Hf O Hf B La O O O O O O O O O O La La La O B La O La", "tags": "10001011111010010011000010101010111011110000100001011100011010100010011012111211221212221212222112122111222112121122222121111112121121222211112211111111111111111111", "positions_angstrom": [[0.076, 0.307, 9.654], [2.773, 7.508, 6.082], [5.548, 6.995, 6.886], [3.584, 1.217, 7.827], [2.518, 2.159, 10.244], [3.217, 6.475, 8.592], [9.474, 5.69, 14.518], [5.865, 4.122, 13.378], [3.866, 10.396, 10.048], [4.081, 10.024, 11.639], [9.892, 2.677, 10.332], [2.497, 7.604, 7.681], [2.319, 3.314, 11.35], [8.548, 8.969, 5.924], [0.393, 4.509, 6.66], [4.482, 8.447, 11.532], [6.854, 7.806, 7.398], [10.115, 5.268, 9.023], [3.715, 1.355, 9.434], [2.663, 10.168, 12.365], [9.142, 8.653, 8.494], [6.147, 5.694, 6.124], [2.276, 0.732, 5.694], [8.913, 0.657, 7.461], [2.613, 6.78, 12.726], [10.33, 0.14, 5.316], [1.589, 2.856, 12.774], [8.212, 4.478, 7.368], [1.154, 3.501, 14.261], [4.796, 1.503, 5.544], [9.471, 5.156, 11.49], [2.027, 4.667, 6.614], [3.088, 6.603, 10.196], [1.307, 4.429, 10.757], [5.06, 2.161, 9.81], [0.05, 9.358, 8.914], [6.113, 3.272, 9.371], [3.96, 8.433, 14.722], [9.589, 0.521, 12.048], [5.306, 0.291, 12.321], [6.69, 4.342, 6.825], [7.545, 0.778, 5.2], [4.416, 7.71, 5.929], [2.776, 3.269, 6.204], [9.537, 1.092, 10.567], [5.593, 3.934, 7.967], [2.401, 5.958, 5.646], [9.656, 5.201, 7.476], [9.346, 6.672, 6.865], [7.845, 2.584, 12.576], [8.824, 0.057, 5.929], [5.245, 4.523, 11.924], [10.172, 4.278, 10.378], [0.654, 8.324, 9.985], [1.202, 10.078, 6.022], [2.55, 5.073, 8.102], [4.798, 6.534, 8.246], [7.594, 2.687, 9.101], [6.138, 4.327, 10.608], [6.364, 1.635, 5.957], [0.398, 4.936, 14.147], [6.475, 1.238, 7.54], [7.332, 3.453, 13.778], [3.366, 1.736, 6.311], [7.773, 1.135, 8.523], [0.888, 9.844, 7.612], [3.763, 7.047, 11.616], [8.456, 7.984, 7.19], [6.737, 3.186, 5.712], [4.991, 6.103, 12.153], [8.074, 0.487, 9.974], [1.851, 8.677, 5.428], [4.436, 3.232, 19.472], [4.283, 2.322, 23.117], [5.833, 9.806, 19.858], [7.777, 3.294, 19.442], [0.744, 8.926, 19.367], [2.532, 1.174, 23.541], [4.3, 9.159, 17.315], [1.159, 9.661, 17.564], [2.53, 10.24, 22.014], [6.035, 10.238, 22.012], [2.538, 6.886, 16.515], [4.282, 3.575, 21.535], [2.48, 0.51, 15.577], [6.034, 8.866, 23.482], [9.533, 8.865, 23.493], [7.793, 8.827, 21.53], [9.487, 2.352, 18.856], [2.53, 6.427, 23.542], [9.329, 10.463, 14.674], [4.282, 0.851, 21.726], [9.53, 4.985, 22.018], [7.782, 6.103, 21.722], [6.033, 1.174, 23.54], [2.66, 10.291, 19.76], [6.024, 5.705, 17.868], [4.282, 7.573, 23.114], [2.71, 5.999, 18.341], [0.774, 8.827, 21.53], [7.785, 3.577, 21.533], [9.734, 10.153, 19.879], [9.978, 7.508, 18.984], [6.004, 4.704, 19.828], [0.781, 0.854, 21.725], [2.529, 4.986, 22.02], [4.281, 6.1, 21.727], [0.773, 3.45, 19.328], [9.47, 6.314, 16.05], [6.034, 3.615, 23.488], [4.926, 2.417, 15.984], [7.784, 0.854, 21.722], [6.145, 2.213, 19.312], [4.698, 6.901, 18.836], [0.781, 3.576, 21.538], [2.528, 8.866, 23.482], [6.032, 6.425, 23.541], [7.784, 2.321, 23.116], [6.032, 4.987, 22.017], [9.335, 5.872, 18.072], [4.283, 8.826, 21.53], [5.987, 0.303, 15.513], [2.377, 7.675, 19.397], [5.58, 8.772, 15.693], [7.53, 6.93, 18.235], [1.382, 2.442, 17.65], [9.473, 4.731, 19.858], [7.784, 7.573, 23.113], [5.569, 6.661, 16.122], [9.528, 3.613, 23.492], [3.002, 2.166, 16.426], [2.376, 8.946, 16.067], [0.779, 7.574, 23.115], [2.571, 4.683, 19.906], [9.529, 6.421, 23.543], [9.532, 10.235, 22.016], [9.532, 1.17, 23.543], [0.78, 6.102, 21.727], [4.229, 8.794, 19.295], [7.731, 4.434, 17.768], [0.814, 5.093, 18.062], [9.186, 8.586, 15.236], [2.532, 3.616, 23.493], [0.781, 2.32, 23.12], [2.888, 1.1, 19.312], [10.06, 0.999, 16.881], [8.841, 9.394, 17.025], [7.056, 2.319, 14.969], [0.827, 8.761, 14.874], [8.261, 4.63, 14.4], [3.746, 1.428, 18.29], [7.272, 8.587, 14.621], [0.323, 2.339, 14.964], [2.462, 2.164, 20.032], [9.44, 7.054, 13.656], [2.547, 3.753, 15.088], [0.43, 6.917, 11.684], [0.931, 0.366, 13.485], [7.866, 9.03, 19.097], [3.751, 3.898, 11.814], [5.938, 1.665, 15.533], [3.773, 5.95, 14.713], [4.152, 4.459, 17.799], [7.395, 0.371, 13.154]]}, "run_times": ["melt and quench of 2 cells with the learned potential PET-MAD, 64 runs (164 atoms): 2,073 to 5,187 s each on 4 vCPUs (AMD EPYC, Intel Xeon).", "r²SCAN relaxation, 127 runs (164 atoms): 141 to 1,256 s each on 16 vCPUs (AMD EPYC, Intel Xeon).", "HSE06 single point, 4 runs (164 atoms): 614 to 1,033 s each on 16 vCPUs (Intel Xeon)."]}